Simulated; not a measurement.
{"formula": "La2Y7", "space_group": "P-31m", "property": "Bader charges", "method": {"name": "r²SCAN, with Bader's analysis of the density", "program": "our DFT code", "known_error": "In our tests on over 100 crystals, our DFT code's and VASP's mean charges of an element differed by 0.01 e in the median, and by about 0.3 e at most, in perchlorates, where our DFT code's match a calculation with all the electrons."}, "notes": ["A Bader charge is not an oxidation state: in a salt it's usually smaller, and in an alloy it also counts how the atoms share the space.", "Our own script averages the atoms' charges, and gives any maximum of the density on a bond between two like atoms of a non-metal or metalloid to those atoms.", "The remaining notes are on the crystal's structure and ground state.", "r²SCAN can give a metal moments that are too large, or that the real one lacks, and can choose the wrong order."], "caution": "Some of these results are doubtful; see the notes after them.", "values": {"mean_charges_e": null}, "structure": {"cell": {"a": 6.345, "c": 8.937}, "sites": [["La", "2c", "1/3", "2/3", 0], ["Y", "1a", 0, 0, 0], ["Y", "6k", 0.3338, 0, 0.3359]], "relaxed_in": "r²SCAN", "starting_structure": "a calculated one from the Alexandria database"}, "ground_state": {"method": "r²SCAN", "program": "our DFT code", "energy_above_hull_meV_per_atom": 45, "magnetic_order": "ferromagnetic", "kind_of_order_is_decided_in_this_method": false}, "notes_on_the_results": {"notes": ["A run for this analysis departs from the ground state's: a moment differs by 0.49 μB. So one of the two isn't converged, or they are in different states. For that reason its figures, which follow, don't count as the crystal's values.", "Bader charges, in e, as each element's mean: La −0.25.", "The density has maxima away from the nuclei, whose 0.84 electrons per formula unit belong to no atom.", "Some are so faint that a small change of the density could remove them. Y has +0.19 e with them and about +0.08 without, so its charge is not settled.", "The atoms' regions have mean volumes, in Å³, of: La 39.0 and Y 32.2. They leave out 3% of the cell, where the density is under 0.001 electrons per bohr³ or belongs to no atom.", "The remaining notes are on the crystal's structure and ground state.", "The magnetic order is undecided, since a rougher run with opposed spins, which are slight within the atomic spheres, ended near or below parallel spins and wasn't followed up.", "In its magnetic order, a distortion shifts atoms by up to 0.02 Å, which is averaged out in the structure that is given."]}, "run_times": {"this_property": ["Our DFT code, r²SCAN single point with Bader charges, 2 runs (9 atoms, 384 k-points, spin-polarised): 1.8 to 2.8 min each on 16 vCPUs (AMD EPYC)."]}}